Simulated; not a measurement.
{"series": "β-Hydride elimination from Et in ZrEt3Z, in the gas", "what_changes": "the ligand Z, which stays", "about": "These values are gathered from the members' own records, and the series may have further members that aren't given here. A pair of members is compared in the methods that have both. The methods disagree on it if two put it in opposite orders, each by more than any stated margin, and it's otherwise too close to tell if one is within that margin. Signs are counted likewise. A percentage is null where the mean size is within the margin. Agreement between methods doesn't show that they're right.", "quantities": [{"quantity": "the reaction's enthalpy at 298 K, in kJ/mol", "methods_and_checks": ["Single points, in Gaussian bases, on PBE0-D3(BJ) structures, with shared vibrational and spin–orbit terms. CCSD(T) is in a triple-zeta basis, with MP2's correction to quadruple zeta. A member may never have been made. The check that follows covers only the members that are marked as within it. On 16 measured enthalpies of reductive elimination (of H2, CH4, SiH4 or a halogen, mostly from groups 13 and 14), ωB97M-V is off by a mean of 11 kJ/mol (3.7%), and passes the marks that were set beforehand."], "members": [{"member": "Zr(MeCp)Et3 (Z = MeCp, methylcyclopentadienyl)", "ωB97M-V": 100.6, "PBE0-D3(BJ)": 111.5, "r²SCAN-D4": 103.9, "ωB97M(2)": 100.2, "CCSD(T)": 98.1}, {"member": "ZrEt4 (Z = Et)", "ωB97M-V": 115.0, "PBE0-D3(BJ)": 127.8, "r²SCAN-D4": 122.5, "ωB97M(2)": 115.9, "CCSD(T)": 113.7}], "agreement": {"margin": 4.0, "all methods": {"on_each_member's_sign": {"agree": 2, "disagree": 0}, "on_each_pair's_order": {"agree": 1, "disagree": 0}}, "PBE0-D3(BJ) against ωB97M-V": {"on_each_member's_sign": {"agree": 2, "disagree": 0}, "on_each_pair's_order": {"agree": 1, "disagree": 0}, "mean_difference": 11.9, "mean_absolute_difference_as_percent_of_the_mean_size": 11.0, "mean_absolute_difference_in_changes_between_members_as_percent_of_their_mean_size": 13.2}, "r²SCAN-D4 against ωB97M-V": {"on_each_member's_sign": {"agree": 2, "disagree": 0}, "on_each_pair's_order": {"agree": 1, "disagree": 0}, "mean_difference": 5.4, "mean_absolute_difference_as_percent_of_the_mean_size": 5.0, "mean_absolute_difference_in_changes_between_members_as_percent_of_their_mean_size": 29.2}, "ωB97M(2) against ωB97M-V": {"on_each_member's_sign": {"agree": 2, "disagree": 0}, "on_each_pair's_order": {"agree": 1, "disagree": 0}, "mean_difference": 0.25, "mean_absolute_difference_as_percent_of_the_mean_size": 0.6, "mean_absolute_difference_in_changes_between_members_as_percent_of_their_mean_size": 9.0}, "CCSD(T) against ωB97M-V": {"on_each_member's_sign": {"agree": 2, "disagree": 0}, "on_each_pair's_order": {"agree": 1, "disagree": 0}, "mean_difference": -1.9, "mean_absolute_difference_as_percent_of_the_mean_size": 1.8, "mean_absolute_difference_in_changes_between_members_as_percent_of_their_mean_size": 8.3}}}, {"quantity": "the saddle point's enthalpy over the separate reactants at 298 K, in kJ/mol", "methods_and_checks": ["Single points, in Gaussian bases, on PBE0-D3(BJ) structures, with shared vibrational and spin–orbit terms. CCSD(T) is in a triple-zeta basis, with MP2's correction to quadruple zeta. A member may never have been made. The check that follows covers only the members that are marked as within it. A check on 9 measured activation energies (of β-hydride elimination from alkyls of B, Al and Ga, and of the decay of SiH4, Si2H6 and GeH4) missed its marks, as only 5 gave a saddle in PBE0. With ωB97M-V added for such saddles, 9 of the same cases give one, and ωB97M-V is off by a mean of 10 kJ/mol (6.3%), and most on Si2H6, whose saddle lies under its products. Its changes between like molecules are 83% off, and too few are clear for a verdict."], "members": [{"member": "Zr(MeCp)Et3 (Z = MeCp, methylcyclopentadienyl)", "note": "PBE0-D3(BJ) gave no saddle here that could be followed down to both sides, so for this barrier the structures and vibrations of the saddle and the reactants are ωB97M-V's. In enthalpy the saddle lies below the separate products, so parting those takes more than this barrier.", "ωB97M-V": 94.8, "PBE0-D3(BJ)": 102.3, "r²SCAN-D4": 94.7, "ωB97M(2)": 95.4, "CCSD(T)": 94.6}, {"member": "ZrEt4 (Z = Et)", "note": "PBE0-D3(BJ) gave no saddle here that could be followed down to both sides, so for this barrier the structures and vibrations of the saddle and the reactants are ωB97M-V's. In enthalpy the saddle lies below the separate products, so parting those takes more than this barrier.", "ωB97M-V": 88.9, "PBE0-D3(BJ)": 102.1, "r²SCAN-D4": 92.8, "ωB97M(2)": 89.6, "CCSD(T)": 89.7}], "agreement": {"margin": 4.0, "all methods": {"on_each_member's_sign": {"agree": 2, "disagree": 0}, "on_each_pair's_order": {"agree": 0, "disagree": 0, "too_close_to_tell": 1}}, "PBE0-D3(BJ) against ωB97M-V": {"on_each_member's_sign": {"agree": 2, "disagree": 0}, "on_each_pair's_order": {"agree": 0, "disagree": 0, "too_close_to_tell": 1}, "mean_difference": 10.3, "mean_absolute_difference_as_percent_of_the_mean_size": 11.3, "mean_absolute_difference_in_changes_between_members_as_percent_of_their_mean_size": 96.6}, "r²SCAN-D4 against ωB97M-V": {"on_each_member's_sign": {"agree": 2, "disagree": 0}, "on_each_pair's_order": {"agree": 0, "disagree": 0, "too_close_to_tell": 1}, "mean_difference": 1.9, "mean_absolute_difference_as_percent_of_the_mean_size": 2.2, "mean_absolute_difference_in_changes_between_members_as_percent_of_their_mean_size": 67.8}, "ωB97M(2) against ωB97M-V": {"on_each_member's_sign": {"agree": 2, "disagree": 0}, "on_each_pair's_order": {"agree": 1, "disagree": 0}, "mean_difference": 0.65, "mean_absolute_difference_as_percent_of_the_mean_size": 0.7, "mean_absolute_difference_in_changes_between_members_as_percent_of_their_mean_size": 1.7}, "CCSD(T) against ωB97M-V": {"on_each_member's_sign": {"agree": 2, "disagree": 0}, "on_each_pair's_order": {"agree": 1, "disagree": 0}, "mean_difference": 0.3, "mean_absolute_difference_as_percent_of_the_mean_size": 0.5, "mean_absolute_difference_in_changes_between_members_as_percent_of_their_mean_size": 16.9}}}]}